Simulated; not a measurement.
{"formula": "K3CoRh2Se6", "space_group": "C2/m", "property": "orbital make-up of the electronic states", "method": {"name": "r²SCAN, with Löwdin's projections of the states", "program": "our DFT code", "known_error": "In our tests on 61 crystals, our DFT code and VASP agreed within 0.05 eV on a centre and 1 point on a share nine times in ten, but another choice of orbitals often changes a share by 10 to 60% of itself, and typically moves a centre by 0.1 eV, or by 0.3 for an early metal's d and 0.7 for a metal's p."}, "notes": ["Our DFT code projects the states on free atoms' orbitals, made orthogonal by Löwdin's method, and our own script averages over energy, so counts and shares are approximate.", "A shell's centre is the mean energy of the middle 80% of its filled states, over all its element's atoms, and its marks are the means around their 10% and 90% points. Its count includes its share of the bonds, so a formally empty shell has one too.", "Energies are from the valence-band top, and states are counted down to −12 eV, or −17 for K 3p and Se 4p. A shell may have gaps between its marks, so its centre is a mean and needn't be a level. Weight in a distant band can pull a mark far out, and the centre too.", "The shares of the highest filled and the lowest empty state are means over any states that are degenerate with them. Those within 0.3 eV can differ, since a flatter band nearby can outweigh that state.", "The rest of the states lies in shells that aren't named, such as most elements' outer s, or in no orbital, as between the atoms. Most metals' empty p shells aren't projected on, so their neighbours' counts and shares take in part of that weight.", "These states are calculated without spin–orbit coupling, which would split Se 4p."], "values": {"filled_shells": {"K 3p": {"electrons_per_atom": 6.0, "centre_eV": -14.46, "lower_mark_eV": -14.7, "upper_mark_eV": -14.1}, "Co 3d": {"electrons_per_atom": 7.7, "centre_eV": -1.26, "lower_mark_eV": -3.2, "upper_mark_eV": -0.4}, "Rh 4d": {"electrons_per_atom": 8.0, "centre_eV": -2.14, "lower_mark_eV": -4.4, "upper_mark_eV": -0.5}, "Se 4p": {"electrons_per_atom": 4.6, "centre_eV": -2.88, "lower_mark_eV": -4.8, "upper_mark_eV": -0.5}}, "shares_within_0.3_eV_of_the_valence_band_top_percent": {"Se 4p": 55, "Rh 4d": 22, "Co 3d": 20, "the rest": 3}, "shares_within_0.3_eV_of_the_conduction_band_bottom_percent": {"Co 3d": 32, "Se 4p": 30, "Rh 4d": 19, "the rest": 19}, "shares_of_the_highest_filled_state_percent": {"Se 4p": 47, "Rh 4d": 29, "Co 3d": 22, "the rest": 2}, "shares_of_the_lowest_empty_state_percent": {"Co 3d": 29, "Rh 4d": 25, "Se 4p": 21, "the rest": 26}}, "structure": {"cell": {"a": 6.573, "b": 11.385, "c": 7.488, "beta": 107.01}, "sites": [["K", "2a", 0, 0, 0], ["K", "4g", 0, 0.3299, 0], ["Co", "2d", 0, 0.5, 0.5], ["Rh", "4h", 0, 0.1666, 0.5], ["Se", "4i", 0.2317, 0, 0.6698], ["Se", "8j", 0.2186, 0.3376, 0.6686]], "relaxed_in": "r²SCAN", "starting_structure": "a calculated one from the Alexandria database"}, "ground_state": {"method": "r²SCAN", "program": "our DFT code", "energy_above_hull_meV_per_atom": 37, "magnetic_order": "none"}, "notes_on_the_results": {"notes": ["The highest energy at which K 3p holds most of the states is −14.19 eV, with no empty range between that and the next filled states.", "The remaining notes are on the crystal's structure and ground state.", "At its size, the gap in r²SCAN is typically 20 to 40% too narrow, by our tests, and can be under half the real one."]}, "run_times": {"this_property": ["Our DFT code, r²SCAN single point with density of states (12 atoms, 100 k-points, 800-point k-mesh for the density of states): 26 s on 16 vCPUs (AMD EPYC)."]}}